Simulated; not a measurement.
{"formula": "NaZnInCl4", "space_group": "P2_1/m", "property": "effective masses", "method": {"name": "r²SCAN+rVV10 without spin–orbit coupling or phonons, as the bare bands' conductivity masses, averaged over each edge's carriers at 300 K", "program": "The DFT code and BoltzTraP2 26.3.1", "known_error": "In our tests against HSE06 with spin–orbit coupling, r²SCAN's mean masses were 8% off for the electrons of 12 semiconductors and 13% off for the holes of nine, which were mostly too light."}, "notes": ["A carrier's mass is the harmonic mean over directions.", "The distance to the next band is the least at one k-point, among the states within 0.1 eV of the edge.", "Spin–orbit coupling on its heavy atoms can change the masses markedly.", "Coordinates of k are in the reciprocal axes of the conventional cell.", "The remaining notes are on the crystal's structure and ground state.", "The gap of a halide in r²SCAN+rVV10 is typically 25 to 35% too narrow, by our tests."], "values": {"electron_mass_mₑ": 1.1, "electron_masses_by_direction_mₑ": {"at 2° from c": 0.69, "along b": 1.1, "at 2° from the normal to the bc plane": 2.6}, "electron_density_of_states_mass_mₑ": 2.4, "effective_density_of_conduction_states_at_300_K_per_cm3": 9.1e+19, "conduction_bottom_at": "near k = (0.5, 0.39, 0)", "distance_to_the_next_conduction_band_eV": 0.0, "hole_mass_mₑ": 1.2, "hole_masses_by_direction_mₑ": {"at 5° from c": 0.66, "along b": 1.7, "at 5° from the normal to the bc plane": 3.1}, "hole_density_of_states_mass_mₑ": 2.2, "effective_density_of_valence_states_at_300_K_per_cm3": 8.3e+19, "valence_top_at": "near k = (0, 0.38, 0.49)", "distance_to_the_next_valence_band_eV": 0.0}, "structure": {"cell": {"a": 6.573, "b": 6.857, "c": 8.42, "beta": 108.07}, "sites": [["Na", "2e", 0.2227, 0.25, 0.0588], ["Zn", "2e", 0.7733, 0.25, 0.1796], ["In", "2e", 0.2468, 0.25, 0.5695], ["Cl", "2e", 0.5497, 0.25, 0.9153], ["Cl", "2e", 0.5835, 0.25, 0.3605], ["Cl", "4f", -0.0029, 0.4948, 0.7794]], "relaxed_in": "r²SCAN+rVV10", "starting_structure": "a calculated one from the Alexandria database"}, "ground_state": {"method": "r²SCAN+rVV10", "program": "dft", "energy_above_hull_meV_per_atom": 26, "magnetic_order": "none"}, "run_times": {"this_property": ["r²SCAN+rVV10 single point with band energies, 6 runs (14 atoms, 24 k-points): from 12 s (bands at 48 k-points) to 31 s (bands at 256 k-points) on 16 vCPUs (Intel Xeon), summing to 2.0 min.", "r²SCAN+rVV10 single point with band energies (14 atoms, 24 k-points, bands at 2 k-points): 11 s on 4 vCPUs (Intel Xeon).", "BoltzTraP2, band interpolation and Boltzmann transport (14 atoms, 4 bands, 793 irreducible k-points): 23 s on 4 vCPUs (AMD EPYC).", "Together these used 34 vCPU-minutes."]}}